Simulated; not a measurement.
{"formula": "Ca5Zn2In", "space_group": "I4/mcm", "property": "relaxed structure and formation energy", "method": {"name": "r²SCAN", "program": "dft", "known_error": "On alloys and other crystals with few anions or none in our tests, it missed measured formation enthalpies by 0.05 eV per atom and volumes by 1.5% on average. Its competing phases and elements may have used any of our builds. Put on one zero, their energies agreed within 0.13 meV per atom in nine of ten, but about one magnetic run in fifty ended in another state."}, "notes": ["A learned potential took the relaxation's first steps, and DFT finished it. No distortion of lower symmetry was looked for, except any that an order of spins or orbitals brings, so the crystal may be unstable against one.", "The hull is built from a list of measured and predicted phases of these elements, in the same method. Most of those were relaxed by a learned potential and then loosely by DFT, which in a few left the potential's cell as it was.", "The states at the Fermi level are averaged over about 0.1 eV.", "A label such as Ca1 counts that element's sites, in the structure's order.", "The formation energy is relative to fcc Ca, hcp Zn and tetragonal In.", "Our list of phases has no other structure of this formula, so none was compared."], "caution": "Some of these results are doubtful; see the notes after them.", "structure": {"cell": {"a": 7.972, "c": 15.302}, "sites": [["Ca", "4c", 0, 0, 0], ["Ca", "16l", 0.1759, 0.6759, 0.1444], ["Zn", "8h", 0.3902, 0.8902, 0], ["In", "4a", 0, 0, 0.25]], "relaxed_in": "r²SCAN", "before_relaxation": {"source": "a calculated one from the Alexandria database", "space_group": "I4/mcm", "cell": {"a": 8.016, "c": 15.225}, "sites": [["Ca", "4c", 0, 0, 0], ["Ca", "16l", 0.1735, 0.6735, 0.1451], ["Zn", "8h", 0.3864, 0.8864, 0], ["In", "4a", 0, 0, 0.25]]}}, "values": {"formation_energy_eV_per_atom": -0.321, "energy_above_hull_meV_per_atom": 0, "cohesive_energy_eV_per_atom": 2.29, "band_gap_eV": 0.0, "states_at_fermi_level_per_eV_per_atom": 0.68, "unenhanced_sommerfeld_coefficient_mJ_per_K2_per_mol_of_atoms": 1.61, "density_g_per_cm3": 3.05, "volume_Å3_per_atom": 30.39, "magnetic_order": "ferromagnetic", "kind_of_order_is_decided_in_this_method": true, "net_moment_μB_per_formula_unit": 0.06, "dimensions_of_bonding": 3, "is_polar": false, "nearest_neighbours_Å": {"Zn–Zn": 2.48, "Ca–Zn": 3.22, "Ca–In": 3.35}, "neighbours": {"Ca1": "4 Zn at 3.23 Å, 8 Ca at 3.68 Å and 2 In at 3.83 Å", "Ca2": "3 Zn (2 at 3.22 and 1 at 3.27 Å), 2 In at 3.35 Å and 4 Ca (1 at 3.64, 2 at 3.68 and 1 at 3.97 Å)", "Zn": "1 Zn at 2.48 Å and 8 Ca (4 at 3.22, 2 at 3.23 and 2 at 3.27 Å)", "In": "10 Ca (8 at 3.35 and 2 at 3.83 Å)"}, "lowest_mixture_of_other_formulas": [{"formula": "Ca8In3", "space_group": "P-1", "share_of_atoms": 0.458, "formation_energy_eV_per_atom": -0.423, "structure_is_from": "the Materials Project"}, {"formula": "CaZn", "space_group": "Pnma", "share_of_atoms": 0.375, "formation_energy_eV_per_atom": -0.252, "structure_is_by_analogy": true}, {"formula": "Ca5Zn3", "space_group": "I4/mcm", "share_of_atoms": 0.167, "formation_energy_eV_per_atom": -0.191, "structure_is_from": "the Materials Project"}], "energy_above_that_mixture_meV_per_atom": -1}, "notes_on_the_results": {"notes": ["The relaxed crystal is itself among the listed phases, one from Alexandria.", "DFT often gives a metal weak moments that the real one lacks, so this one's may not be real."]}, "run_times": {"relaxation_and_ground_state": ["The learned potential PET-MAD, first guess at the structure, which DFT may not use (16 atoms): 15 s on 4 vCPUs (AMD EPYC).", "r²SCAN single point, 5 runs (16 atoms): from 14 s (75 k-points, light settings) to 41 s (75 k-points, spin-polarised, light settings) on 4 vCPUs (AMD EPYC), summing to 2.5 min.", "r²SCAN single point, 7 runs: from 12 s (16 atoms, 200 k-points) to 42 s (16 atoms, 200 k-points, spin-polarised) on 16 vCPUs (AMD EPYC), summing to 2.7 min.", "r²SCAN relaxation (16 atoms, 75 k-points, spin-polarised, 4 steps): 22 s on 16 vCPUs (AMD EPYC).", "r²SCAN single point with band energies (16 atoms, 200 k-points, bands at 61 k-points, spin-polarised): 65 s on 16 vCPUs (AMD EPYC).", "Together these used 78 vCPU-minutes."]}}